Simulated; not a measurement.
{"formula": "Mg4RuGa5", "space_group": "I4mm", "property": "electric field gradients and quadrupole couplings", "method": {"name": "r²SCAN", "program": "dft", "known_error": "In our tests on 74 crystals, 83 quadrupole couplings of various elements lay typically 10% from the measured ones, and within 25% four times in five, though small ones can be far off."}, "notes": ["The gradients are for atoms at rest. Vzz is the tensor's principal value of largest size. A coupling is the size of eQVzz/h, for the isotope's tabulated quadrupole moment Q (Stone, IAEA, INDC(NDS)-0833, 2021). A site's number counts its element's sites in the structure's order."], "caution": "Some of these results are doubtful; see the notes after them.", "values": {"sites": {"Mg": {"Vzz_1e21_V_per_m2": 1.39, "asymmetry": 0.27, "isotope": "25Mg", "quadrupole_coupling_size_MHz": 6.68, "highest_NQR_line_MHz": 1.98}, "Ru": {"Vzz_1e21_V_per_m2": -3.68, "asymmetry": 0.0, "isotope": "101Ru", "quadrupole_coupling_size_MHz": 40.9, "highest_NQR_line_MHz": 12.3}, "Ga1": {"Vzz_1e21_V_per_m2": -19.0, "asymmetry": 0.0, "Vzz_axis": "along c (towards a neighbouring Ru)", "isotope": "69Ga", "quadrupole_coupling_size_MHz": 78.5, "highest_NQR_line_MHz": 39.3}, "Ga2": {"Vzz_1e21_V_per_m2": -8.66, "asymmetry": 0.07, "Vzz_axis": "towards a neighbouring Ru", "isotope": "69Ga", "quadrupole_coupling_size_MHz": 35.8, "highest_NQR_line_MHz": 17.9}}}, "structure": {"cell": {"a": 9.071, "c": 4.655}, "sites": [["Mg", "8d", 0.2989, 0, 0], ["Ru", "2a", 0, 0, 0.272], ["Ga", "2a", 0, 0, 0.7776], ["Ga", "8c", 0.1868, 0.1868, 0.4469]], "relaxed_in": "r²SCAN", "starting_structure": "a calculated one from the Alexandria database"}, "ground_state": {"method": "r²SCAN", "program": "dft", "energy_above_hull_meV_per_atom": 105, "magnetic_order": "none"}, "notes_on_the_results": {"notes": ["By Löwdin's projections, Ga1's p orbital along the axis of Vzz holds 0.94 electrons, and the two across it 0.75 each on average; Ga2's p orbital along the axis of Vzz holds 0.89 electrons, and the two across it 0.86 each on average. These counts move charge from anions to cations, so they compare only between sites with like neighbours, and to about 0.03 electron. In our tests an imbalance of under 0.2 electron followed the gradient poorly.", "At Mg and Ru, a coarser mesh of k-points may change the gradient by up to a quarter, or by 0.04 × 10²¹ V/m² where it is small."]}, "run_times": {"this_property": ["r²SCAN single point with electric field gradients, 2 runs (10 atoms): 23 s (1,029 k-points) and 49 s (2,187 k-points) on 16 vCPUs (Intel Xeon).", "r²SCAN single point (10 atoms, 648 k-points): 93 s on 4 vCPUs (Intel Xeon).", "Together these used 25 vCPU-minutes."]}}